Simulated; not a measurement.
{"formula": "Na3NbS4", "space_group": "Fdd2", "property": "orbital make-up of the electronic states", "method": {"name": "r²SCAN, with Löwdin's projections of the states", "program": "our DFT code", "known_error": "In our tests on 61 crystals, our DFT code and VASP agreed within 0.05 eV on a centre and 1 point on a share nine times in ten, but another choice of orbitals often changes a share by 10 to 60% of itself, and typically moves a centre by 0.1 eV, or by 0.3 for an early metal's d and 0.7 for a metal's p."}, "notes": ["Our DFT code projects the states on free atoms' orbitals, made orthogonal by Löwdin's method, and our own script averages over energy, so counts and shares are approximate.", "A shell's centre is the mean energy of the middle 80% of its filled states, over all its element's atoms, and its marks are the means around their 10% and 90% points. Its count includes its share of the bonds, so a formally empty shell has one too.", "Energies are from the valence-band top, and states are counted down to −17 eV. A shell may have gaps between its marks, so its centre is a mean and needn't be a level. Weight in a distant band can pull a mark far out, and the centre too.", "The shares of the highest filled and the lowest empty state are means over any states that are degenerate with them. Those within 0.3 eV can differ, since a flatter band nearby can outweigh that state.", "The rest of the states lies in shells that aren't named, such as most elements' outer s, or in no orbital, as between the atoms. Most metals' empty p shells aren't projected on, so their neighbours' counts and shares take in part of that weight.", "The remaining notes are on the crystal's structure and ground state.", "The gap in r²SCAN is typically 20 to 30% too narrow, by our tests."], "values": {"filled_shells": {"Nb 4d": {"electrons_per_atom": 3.8, "centre_eV": null, "lower_mark_eV": null, "upper_mark_eV": -1.5}, "S 3p": {"electrons_per_atom": 4.8, "centre_eV": -1.45, "lower_mark_eV": -2.7, "upper_mark_eV": -0.2}}, "shares_within_0.3_eV_of_the_valence_band_top_percent": {"S 3p": 97, "Nb 4d": 1, "the rest": 2}, "shares_within_0.3_eV_of_the_conduction_band_bottom_percent": {"Nb 4d": 62, "S 3p": 24, "the rest": 14}, "shares_of_the_highest_filled_state_percent": {"S 3p": 97, "Nb 4d": 1, "the rest": 2}, "shares_of_the_lowest_empty_state_percent": {"Nb 4d": 65, "S 3p": 18, "the rest": 17}}, "structure": {"cell": {"a": 27.14, "b": 28.484, "c": 7.907}, "sites": [["Na", "8a", 0, 0, 0], ["Na", "8a", 0, 0, 0.4836], ["Na", "16b", 0.0029, 0.2467, 0.0143], ["Na", "16b", 0.0261, 0.3771, 0.7277], ["Na", "16b", 0.0938, 0.1442, 0.366], ["Na", "16b", 0.1101, 0.3437, 0.1552], ["Na", "16b", 0.1209, 0.4725, 0.2219], ["Nb", "16b", 0.0105, 0.1147, 0.7974], ["Nb", "16b", 0.1233, 0.007, 0.293], ["S", "16b", -0.0005, 0.3446, 0.0532], ["S", "16b", 0.0504, 0.1586, 0.9959], ["S", "16b", 0.0547, 0.0487, 0.7443], ["S", "16b", 0.0564, 0.0536, 0.2486], ["S", "16b", 0.0645, 0.4062, 0.4069], ["S", "16b", 0.0753, 0.2869, 0.7444], ["S", "16b", 0.0833, 0.2497, 0.2959], ["S", "16b", 0.0962, 0.4359, 0.8888]], "relaxed_in": "r²SCAN", "starting_structure": "a calculated one from the Materials Project"}, "ground_state": {"method": "r²SCAN", "program": "our DFT code", "energy_above_hull_meV_per_atom": 0, "magnetic_order": "none"}, "notes_on_the_results": {"notes": ["Part of Nb 4d lies far down, among the s bands, which pull its lower mark down to −7.6 eV, and can pull its centre too, which comes out at −2.42 eV, so neither is given as a value."]}, "run_times": {"this_property": ["Our DFT code, r²SCAN single point with density of states (64 atoms, 4×4×4 k-mesh, 8×8×8 k-mesh for the density of states): 59 min on 16 vCPUs (Intel Xeon)."]}}